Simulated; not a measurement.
{"formula": "Cd2SiO4", "space_group": "Fddd", "property": "the elastic constants, and the bulk, shear and Young's moduli", "method": {"name": "small strains, starting from the crystal as relaxed in BLYP", "program": "our DFT code", "run_in": "BLYP", "as_run": ["Our DFT code strained the relaxed crystal, in BLYP."], "by_quantity": ["bulk modulus: BLYP, Hill's mean"], "in_general": "The cell is strained slightly along each independent direction, its atoms are relaxed, and the elastic constants are read from the stresses, in the ground state's own method and magnetic order. The moduli are Hill's means for a dense polycrystal at 0 K. They say how a perfect crystal gives at first, and nothing of when it yields or breaks. Our DFT code, VASP or ABINIT gives the forces and stresses, and our own scripts fit the constants to them. Outside our DFT code they also relax the atoms, and they correct VASP's stress for its cutoff."}, "notes": ["Our DFT code strained the relaxed crystal, in BLYP."], "structure": {"origin_choice": 2, "cell": {"a": 6.193, "b": 10.187, "c": 11.987}, "sites": [["Cd", "16f", 0.125, 0.4383, 0.125], ["Si", "8a", 0.125, 0.125, 0.125], ["O", "32h", 0.0284, 0.2735, 0.449]], "relaxed_in": "BLYP", "starting_structure": "a calculated one from the Materials Project"}, "values": {"bulk_modulus_in_GPa": 99, "shear_modulus_in_GPa": 37, "Young's_modulus_in_GPa": 98}, "notes_on_the_results": {"notes": ["Elastic constants in GPa (atoms relaxed under strains of about 1%, x along a and y in the plane of a and b): C₁₁ = 141, C₁₂ = 46.7, C₁₃ = 114, C₂₂ = 128, C₂₃ = 69.5, C₃₃ = 236, C₄₄ = 22.5, C₅₅ = 48.3, C₆₆ = 32.8.", "A polycrystal, by Hill's mean: bulk modulus 98.8 GPa, shear modulus 36.6 GPa, Young's modulus 97.8 GPa, Poisson's ratio 0.34."]}, "run_times": {"this_calculation": ["Our DFT code, BLYP relaxation in a fixed cell for the elastic constants, 6 runs (14 atoms, 5×5×5 k-mesh): from 6 s to 12 s (both of those: 5 steps) on 16 vCPUs, summing to 47 s."]}}